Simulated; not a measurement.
{"formula": "Mg2SnS4", "space_group": "Pnma", "property": "infrared spectrum", "method": {"name": "r²SCAN, from the harmonic vibrations at Γ and the Born charges", "program": "dft", "known_error": "In our tests of r²SCAN on 200 measured infrared and Raman lines of 41 crystals, half of the frequencies were within 1.6% and nine in ten within 7%, soft ones worst, but no intensity was compared with a measurement."}, "notes": ["By symmetry, the optical modes are 11Ag + 7B1g + 11B2g + 7B3g, seen in Raman spectra alone; 13B1u + 9B2u + 13B3u, seen in infrared spectra alone; and 10Au, seen in neither.", "Only a few kinds of bond are examined in naming a mode's motion, so it may also stretch others.", "The lines are at their harmonic, transverse frequencies. Stability away from Γ wasn't calculated. Intensities are areas, averaged over directions and for a mole of the formula as it's written. A relative one has the largest as 100, and is null where symmetry forbids the line. Brackets give the direction of the field that is absorbed. Only the main shares of the kinetic energy are given.", "The values leave out spin–orbit coupling.", "The remaining notes are on the crystal's structure and ground state.", "The gap in r²SCAN is typically 20 to 30% too narrow, by our tests."], "structure": {"cell": {"a": 13.011, "b": 7.541, "c": 6.242}, "sites": [["Mg", "4a", 0, 0, 0], ["Mg", "4c", 0.2306, 0.25, 0.4987], ["Sn", "4c", 0.41, 0.25, 0.9247], ["S", "4c", 0.0752, 0.25, 0.7511], ["S", "4c", 0.4078, 0.25, 0.3036], ["S", "8d", 0.1683, 0.5041, 0.2428]], "relaxed_in": "r²SCAN", "starting_structure": "a calculated one from the Materials Project"}, "values": {"infrared_active_lines": 35, "strongest_line_cm-1": 241, "its_intensity_km_per_mol": 498, "total_intensity_km_per_mol": 2955, "highest_polar_longitudinal_frequency_cm-1": 421, "lines": [{"frequency_cm-1": 51, "symmetry": "Au", "relative_intensity": null, "raman_active": false, "kinetic_energy": "Sn 54%, S 35%"}, {"frequency_cm-1": 61, "symmetry": "B3u (∥ a)", "relative_intensity": 0, "raman_active": false, "kinetic_energy": "Sn 49%, S 37%"}, {"frequency_cm-1": 72, "symmetry": "B3g", "relative_intensity": null, "raman_active": true, "kinetic_energy": "Sn 55%, S 29%, Mg 16%"}, {"frequency_cm-1": 76, "symmetry": "B1g", "relative_intensity": null, "raman_active": true, "kinetic_energy": "Sn 72%, S 24%"}, {"frequency_cm-1": 76, "symmetry": "Ag", "relative_intensity": null, "raman_active": true, "kinetic_energy": "Sn 63%, S 31%"}, {"frequency_cm-1": 80, "symmetry": "B2g", "relative_intensity": null, "raman_active": true, "kinetic_energy": "Sn 77%, S 21%"}, {"frequency_cm-1": 85, "symmetry": "B1u (∥ c)", "relative_intensity": 0, "raman_active": false, "kinetic_energy": "Sn 79%, S 19%"}, {"frequency_cm-1": 87, "symmetry": "Ag", "relative_intensity": null, "raman_active": true, "kinetic_energy": "Sn 57%, S 33%"}, {"frequency_cm-1": 93, "symmetry": "Au", "relative_intensity": null, "raman_active": false, "kinetic_energy": "S 46%, Mg 41%"}, {"frequency_cm-1": 94, "symmetry": "B2u (∥ b)", "relative_intensity": 2, "raman_active": false, "kinetic_energy": "S 46%, Mg 35%, Sn 19%"}, {"frequency_cm-1": 105, "symmetry": "B2g", "relative_intensity": null, "raman_active": true, "kinetic_energy": "Sn 64%, S 32%"}, {"frequency_cm-1": 109, "symmetry": "Au", "relative_intensity": null, "raman_active": false, "kinetic_energy": "S 54%, Mg 40%"}, {"frequency_cm-1": 115, "symmetry": "B3g", "relative_intensity": null, "raman_active": true, "kinetic_energy": "S 64%, Sn 19%, Mg 17%"}, {"frequency_cm-1": 117, "symmetry": "B3u (∥ a)", "relative_intensity": 0, "raman_active": false, "kinetic_energy": "Sn 41%, Mg 31%, S 28%"}, {"frequency_cm-1": 126, "symmetry": "B2u (∥ b)", "relative_intensity": 4, "raman_active": false, "kinetic_energy": "Mg 56%, S 29%"}, {"frequency_cm-1": 132, "symmetry": "B2u (∥ b)", "relative_intensity": 7, "raman_active": false, "kinetic_energy": "Mg 56%, S 43%"}, {"frequency_cm-1": 134, "symmetry": "B1u (∥ c)", "relative_intensity": 0, "raman_active": false, "kinetic_energy": "S 56%, Mg 44%"}, {"frequency_cm-1": 140, "symmetry": "B1g", "relative_intensity": null, "raman_active": true, "kinetic_energy": "S 98%"}, {"frequency_cm-1": 142, "symmetry": "B1u (∥ c)", "relative_intensity": 0, "raman_active": false, "kinetic_energy": "Mg 55%, S 43%"}, {"frequency_cm-1": 146, "symmetry": "Ag", "relative_intensity": null, "raman_active": true, "kinetic_energy": "Mg 44%, S 34%, Sn 21%"}, {"frequency_cm-1": 149, "symmetry": "B3g", "relative_intensity": null, "raman_active": true, "kinetic_energy": "Mg 50%, S 46%"}, {"frequency_cm-1": 152, "symmetry": "B3u (∥ a)", "relative_intensity": 2, "raman_active": false, "kinetic_energy": "Mg 64%, S 22%"}, {"frequency_cm-1": 152, "symmetry": "B1u (∥ c)", "relative_intensity": 0, "raman_active": false, "kinetic_energy": "Mg 62%, S 19%, Sn 19%"}, {"frequency_cm-1": 156, "symmetry": "Au", "relative_intensity": null, "raman_active": false, "kinetic_energy": "Mg 61%, S 38%"}, {"frequency_cm-1": 159, "symmetry": "Ag", "relative_intensity": null, "raman_active": true, "kinetic_energy": "S 74%, Mg 23%"}, {"frequency_cm-1": 164, "symmetry": "B2g", "relative_intensity": null, "raman_active": true, "kinetic_energy": "S 65%, Mg 32%"}, {"frequency_cm-1": 166, "symmetry": "Au", "relative_intensity": null, "raman_active": false, "kinetic_energy": "S 77%, Mg 19%"}, {"frequency_cm-1": 168, "symmetry": "B2u (∥ b)", "relative_intensity": 10, "raman_active": false, "kinetic_energy": "S 69%, Mg 27%"}, {"frequency_cm-1": 173, "symmetry": "B1g", "relative_intensity": null, "raman_active": true, "kinetic_energy": "S 73%, Mg 26%"}, {"frequency_cm-1": 178, "symmetry": "B3g", "relative_intensity": null, "raman_active": true, "kinetic_energy": "S 99%"}, {"frequency_cm-1": 183, "symmetry": "B1g", "relative_intensity": null, "raman_active": true, "kinetic_energy": "S 66%, Mg 33%"}, {"frequency_cm-1": 183, "symmetry": "B2g", "relative_intensity": null, "raman_active": true, "kinetic_energy": "S 79%, Mg 17%"}, {"frequency_cm-1": 185, "symmetry": "B2g", "relative_intensity": null, "raman_active": true, "kinetic_energy": "S 86%"}, {"frequency_cm-1": 186, "symmetry": "Ag", "relative_intensity": null, "raman_active": true, "kinetic_energy": "S 66%, Mg 30%"}, {"frequency_cm-1": 196, "symmetry": "B3u (∥ a)", "relative_intensity": 24, "raman_active": false, "kinetic_energy": "S 83%, Mg 17%"}, {"frequency_cm-1": 198, "symmetry": "B2u (∥ b)", "relative_intensity": 7, "raman_active": false, "kinetic_energy": "Mg 69%, S 29%"}, {"frequency_cm-1": 202, "symmetry": "B3u (∥ a)", "relative_intensity": 24, "raman_active": false, "kinetic_energy": "S 64%, Mg 32%"}, {"frequency_cm-1": 209, "symmetry": "B1u (∥ c)", "relative_intensity": 5, "raman_active": false, "kinetic_energy": "S 83%, Mg 15%"}, {"frequency_cm-1": 211, "symmetry": "B1g", "relative_intensity": null, "raman_active": true, "kinetic_energy": "S 77%, Mg 22%"}, {"frequency_cm-1": 215, "symmetry": "Au", "relative_intensity": null, "raman_active": false, "kinetic_energy": "S 67%, Mg 32%"}, {"frequency_cm-1": 228, "symmetry": "B3g", "relative_intensity": null, "raman_active": true, "kinetic_energy": "S 84%, Mg 16%"}, {"frequency_cm-1": 230, "symmetry": "Au", "relative_intensity": null, "raman_active": false, "kinetic_energy": "Mg 68%, S 30%"}, {"frequency_cm-1": 230, "symmetry": "B1u (∥ c)", "relative_intensity": 0, "raman_active": false, "kinetic_energy": "Mg 58%, S 28%"}, {"frequency_cm-1": 231, "symmetry": "B2u (∥ b)", "relative_intensity": 49, "raman_active": false, "kinetic_energy": "S 65%, Mg 35%"}, {"frequency_cm-1": 232, "symmetry": "Ag", "relative_intensity": null, "raman_active": true, "kinetic_energy": "S 76%, Mg 21%"}, {"frequency_cm-1": 241, "symmetry": "B1u (∥ c)", "relative_intensity": 100, "raman_active": false, "kinetic_energy": "S 56%, Mg 41%"}, {"frequency_cm-1": 241, "symmetry": "B3u (∥ a)", "relative_intensity": 6, "raman_active": false, "kinetic_energy": "S 62%, Mg 37%"}, {"frequency_cm-1": 244, "symmetry": "B3g", "relative_intensity": null, "raman_active": true, "kinetic_energy": "S 96%"}, {"frequency_cm-1": 244, "symmetry": "Ag", "relative_intensity": null, "raman_active": true, "kinetic_energy": "S 73%, Mg 16%"}, {"frequency_cm-1": 245, "symmetry": "Au", "relative_intensity": null, "raman_active": false, "kinetic_energy": "Mg 59%, S 41%"}, {"frequency_cm-1": 245, "symmetry": "B2u (∥ b)", "relative_intensity": 3, "raman_active": false, "kinetic_energy": "S 58%, Mg 42%"}, {"frequency_cm-1": 247, "symmetry": "B2g", "relative_intensity": null, "raman_active": true, "kinetic_energy": "S 75%, Mg 20%"}, {"frequency_cm-1": 249, "symmetry": "B1g", "relative_intensity": null, "raman_active": true, "kinetic_energy": "S 85%"}, {"frequency_cm-1": 256, "symmetry": "B3u (∥ a)", "relative_intensity": 19, "raman_active": false, "kinetic_energy": "Mg 74%, S 25%"}, {"frequency_cm-1": 262, "symmetry": "B1u (∥ c)", "relative_intensity": 38, "raman_active": false, "kinetic_energy": "S 51%, Mg 47%"}, {"frequency_cm-1": 262, "symmetry": "B2g", "relative_intensity": null, "raman_active": true, "kinetic_energy": "S 47%, Mg 45%"}, {"frequency_cm-1": 272, "symmetry": "B3u (∥ a)", "relative_intensity": 40, "raman_active": false, "kinetic_energy": "Mg 50%, S 49%"}, {"frequency_cm-1": 275, "symmetry": "Ag", "relative_intensity": null, "raman_active": true, "kinetic_energy": "Mg 49%, S 45%"}, {"frequency_cm-1": 281, "symmetry": "B1u (∥ c)", "relative_intensity": 31, "raman_active": false, "kinetic_energy": "Mg 59%, S 36%"}, {"frequency_cm-1": 300, "symmetry": "B3u (∥ a)", "relative_intensity": 19, "raman_active": false, "kinetic_energy": "Mg 65%, S 33%"}, {"frequency_cm-1": 305, "symmetry": "B3u (∥ a)", "relative_intensity": 7, "raman_active": false, "kinetic_energy": "Mg 71%, S 17%"}, {"frequency_cm-1": 306, "symmetry": "B2u (∥ b)", "relative_intensity": 66, "raman_active": false, "kinetic_energy": "Mg 61%, S 38%"}, {"frequency_cm-1": 307, "symmetry": "Au", "relative_intensity": null, "raman_active": false, "kinetic_energy": "Mg 63%, S 37%"}, {"frequency_cm-1": 312, "symmetry": "B2g", "relative_intensity": null, "raman_active": true, "kinetic_energy": "Mg 55%, S 41%"}, {"frequency_cm-1": 313, "symmetry": "B1u (∥ c)", "relative_intensity": 0, "raman_active": false, "kinetic_energy": "Mg 58%, S 40%"}, {"frequency_cm-1": 344, "symmetry": "Ag", "relative_intensity": null, "raman_active": true, "kinetic_energy": "S 83%, Sn 17%", "motion": "stretches Sn–S"}, {"frequency_cm-1": 347, "symmetry": "B3g", "relative_intensity": null, "raman_active": true, "kinetic_energy": "S 81%, Sn 19%", "motion": "stretches Sn–S"}, {"frequency_cm-1": 347, "symmetry": "B2g", "relative_intensity": null, "raman_active": true, "kinetic_energy": "S 82%, Sn 17%", "motion": "stretches Sn–S"}, {"frequency_cm-1": 349, "symmetry": "B2u (∥ b)", "relative_intensity": 43, "raman_active": false, "kinetic_energy": "S 79%, Sn 18%", "motion": "stretches Sn–S"}, {"frequency_cm-1": 354, "symmetry": "Ag", "relative_intensity": null, "raman_active": true, "kinetic_energy": "S 100%", "motion": "stretches Sn–S"}, {"frequency_cm-1": 356, "symmetry": "B1g", "relative_intensity": null, "raman_active": true, "kinetic_energy": "S 78%, Sn 20%", "motion": "stretches Sn–S"}, {"frequency_cm-1": 360, "symmetry": "Au", "relative_intensity": null, "raman_active": false, "kinetic_energy": "S 73%, Sn 20%", "motion": "stretches Sn–S"}, {"frequency_cm-1": 361, "symmetry": "B2g", "relative_intensity": null, "raman_active": true, "kinetic_energy": "S 90%", "motion": "stretches Sn–S"}, {"frequency_cm-1": 362, "symmetry": "B3u (∥ a)", "relative_intensity": 32, "raman_active": false, "kinetic_energy": "S 79%", "motion": "stretches Sn–S"}, {"frequency_cm-1": 368, "symmetry": "B1u (∥ c)", "relative_intensity": 15, "raman_active": false, "kinetic_energy": "S 73%, Mg 25%", "motion": "stretches Sn–S"}, {"frequency_cm-1": 371, "symmetry": "B3u (∥ a)", "relative_intensity": 9, "raman_active": false, "kinetic_energy": "S 77%, Mg 15%", "motion": "stretches Sn–S"}, {"frequency_cm-1": 393, "symmetry": "B1u (∥ c)", "relative_intensity": 4, "raman_active": false, "kinetic_energy": "S 75%, Sn 17%", "motion": "stretches Sn–S"}, {"frequency_cm-1": 395, "symmetry": "B3u (∥ a)", "relative_intensity": 0, "raman_active": false, "kinetic_energy": "S 81%, Sn 18%", "motion": "stretches Sn–S"}, {"frequency_cm-1": 396, "symmetry": "B1u (∥ c)", "relative_intensity": 28, "raman_active": false, "kinetic_energy": "S 76%", "motion": "stretches Sn–S"}, {"frequency_cm-1": 397, "symmetry": "Ag", "relative_intensity": null, "raman_active": true, "kinetic_energy": "S 83%, Sn 16%", "motion": "stretches Sn–S"}, {"frequency_cm-1": 398, "symmetry": "B2g", "relative_intensity": null, "raman_active": true, "kinetic_energy": "S 82%, Sn 16%", "motion": "stretches Sn–S"}]}, "ground_state": {"method": "r²SCAN", "program": "dft", "energy_above_hull_meV_per_atom": 10, "magnetic_order": "none"}, "notes_on_the_results": {"notes": ["The Born charges, as means over directions and each element's atoms, are 2.34 for Mg, 2.91 for Sn and −1.90 for S. A line's dipole needn't follow from the mean Born charges, since their principal values run from 1.53 to 2.78 for Mg and from −2.59 to −1.48 for S."]}, "run_times": {"this_property": ["r²SCAN DFPT Γ-point phonons, permittivity and Born charges with their ground state (28 atoms, 24 k-points, further k-points of its own for the field's response): 2.8 min on 16 vCPUs (AMD EPYC)."]}}